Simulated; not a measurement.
{"formula": "Ba2ErSbO6", "space_group": "Fm-3m", "property": "Bader charges", "method": {"name": "r²SCAN, with Bader's analysis of the density", "program": "our DFT code", "known_error": "In our tests on ten compounds of lanthanides with 4f in the core, our DFT code's charge on the lanthanide was 0.03 to 0.08 e higher than VASP's, and no other element's differed by more."}, "notes": ["A Bader charge is not an oxidation state: in a salt it's usually smaller, and in an alloy it also counts how the atoms share the space.", "Our own script averages the atoms' charges, and gives any maximum of the density on a bond between two like atoms of a non-metal or metalloid to those atoms.", "The values leave out spin–orbit coupling.", "The remaining notes are on the crystal's structure and ground state.", "Er is calculated as trivalent, with its 4f electrons held in the core, so their moment and levels are left out. Its PAW file is pslibrary's, regenerated with an added f projector that was set by agreement with VASP.", "The gap in r²SCAN is usually too narrow, but the 4f levels that are left out, above all Pr's and Tb's, can really lie inside a wide gap, and make the real one narrower still.", "The ground state's values with spin–orbit coupling are our DFT code's without it, plus the changes that VASP finds in r²SCAN, since our DFT code can't add it with our PAW files that hold 4f electrons in the core."], "structure": {"cell": {"a": 8.393}, "sites": [["Ba", "8c", 0.25, 0.25, 0.25], ["Er", "4a", 0, 0, 0], ["Sb", "4b", 0.5, 0.5, 0.5], ["O", "24e", 0.2626, 0, 0]], "relaxed_in": "r²SCAN", "starting_structure": "a measured one from the Crystallography Open Database"}, "values": {"mean_charges_e": {"Ba": 1.58, "Er": 2.18, "Sb": 3.05, "O": -1.4}, "mean_basin_volumes_Å3": {"Ba": 22.5, "Er": 12.0, "Sb": 8.7, "O": 13.7}}, "ground_state": {"method": "r²SCAN", "program": "our DFT code", "energy_above_hull_meV_per_atom": 0, "magnetic_order_without_4f_moments": "none"}, "run_times": {"this_property": ["Our DFT code, r²SCAN single point with Bader charges (10 atoms, 7×7×7 k-mesh): 9 s on 4 vCPUs (AMD EPYC)."]}}